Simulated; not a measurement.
{"formula": "SiN2", "space_group": "Pa-3", "property": "electronic permittivity and Born charges", "method": {"name": "HSE06 perturbation theory, with the ions held, on the structure from r²SCAN", "program": "dft", "known_error": "In our tests of HSE06 on 19 crystals without moments, the electronic permittivity was typically 2% from the measured one, and at worst 35% too low."}, "notes": ["The indices and the reflectance, at normal incidence, hold well below the gap and above the vibrations, and the polarisability is by Clausius and Mossotti's relation.", "Tensors have x along a and y in the plane of a and b, and a Born tensor is that of the atom at its site's listed position, with a row for each direction of the field.", "The structure's stability wasn't tested in HSE06.", "The remaining notes are on the crystal's structure and ground state.", "The gap in r²SCAN is typically 20 to 30% too narrow, by our tests."], "structure": {"cell": {"a": 4.44}, "sites": [["Si", "4a", 0, 0, 0], ["N", "8c", 0.4043, 0.4043, 0.4043]], "relaxed_in": "r²SCAN", "starting_structure": "a calculated one from the Open Quantum Materials Database"}, "values": {"electronic_permittivity": 5.13, "refractive_index": 2.26, "principal_refractive_indices": [2.264, 2.264, 2.264], "birefringence": 0.0, "reflectance_below_the_gap": 0.15, "electronic_polarisability_Å3_per_formula_unit": 3.03, "electronic_permittivity_tensor": [[5.13, 0, 0], [0, 5.13, 0], [0, 0, 5.13]], "born_charges_e": [{"site": "Si", "mean": 3.71, "tensor": [[3.71, 0.11, -0.12], [-0.12, 3.71, 0.11], [0.11, -0.12, 3.71]]}, {"site": "N", "mean": -1.85, "tensor": [[-1.85, 0.18, 0.18], [0.18, -1.85, 0.18], [0.18, 0.18, -1.85]]}]}, "ground_state": {"method": "r²SCAN", "program": "dft", "energy_above_hull_meV_per_atom": 375, "magnetic_order": "none"}, "run_times": {"this_property": ["HSE06 single point (12 atoms, 32 k-points): 9 s on 16 vCPUs (Intel Xeon).", "HSE06 DFPT permittivity and Born charges with their ground state (12 atoms, 32 k-points, 32-point k-mesh for the field's response in a reduced basis, 3×3×3 k-mesh for the exact exchange in that response): 2.0 min on 16 vCPUs (Intel Xeon).", "Together these used 34 vCPU-minutes."]}}